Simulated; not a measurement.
{"formula": "TlYP2Se6", "space_group": "P2_1", "property": "spin–orbit splittings at the band edges", "method": {"name": "r²SCAN with spin–orbit coupling", "program": "dft", "known_error": "In our tests on 11 semiconductors with no atom heavier than tellurium, r²SCAN's split-off energies were typically 5% under the measured ones (in Carrier and Wei, arXiv:cond-mat/0403409), while its gaps are usually too narrow, and its spin splittings have had only one test against measurement (Sakano et al., arXiv:1205.3005)."}, "notes": ["The bands, and so the gap, were made self-consistent with spin–orbit coupling, with no atom moved.", "Coordinates of k are in the reciprocal axes of the conventional cell.", "The remaining notes are on the crystal's structure and ground state.", "The gap in r²SCAN+rVV10 is typically 20 to 30% too narrow, by our tests."], "values": {"r²SCAN_gap_without_the_coupling_eV": 1.69, "r²SCAN_gap_with_the_coupling_eV": 1.66, "valence_top_at": "near k = (0.48, 0, −0.44)", "conduction_bottom_at": "Γ", "valence_spin_splitting_meV": 20, "valence_spin_splitting_coefficient_α_eV_Å": 0.28, "conduction_spin_splitting_meV": 0, "conduction_spin_splitting_coefficient_α_eV_Å": 0.1}, "structure": {"cell": {"a": 6.766, "b": 7.538, "c": 10.162, "beta": 90.85}, "sites": [["Tl", "2a", 0.1825, 0, 0.4913], ["Y", "2a", 0.2856, 0.7774, 0.9981], ["P", "2a", 0.1868, 0.2864, 0.8225], ["P", "2a", 0.3127, 0.5063, 0.7013], ["Se", "2a", 0.0912, 0.6911, 0.2602], ["Se", "2a", 0.0998, 0.7179, 0.7297], ["Se", "2a", 0.1285, 0.4113, 0.0163], ["Se", "2a", 0.3519, 0.411, 0.5057], ["Se", "2a", 0.4252, 0.0858, 0.8279], ["Se", "2a", 0.4269, 0.0874, 0.1749]], "relaxed_in": "r²SCAN+rVV10", "starting_structure": "a calculated one from the Materials Project"}, "ground_state": {"method": "r²SCAN+rVV10", "program": "dft", "energy_above_hull_meV_per_atom": 0, "magnetic_order": "none"}, "notes_on_the_results": {"notes": ["Without the coupling, neither edge is a threefold level that lies clear of the other bands, so no split-off energy is given.", "Spins at the valence edge: the band's two branches lie 20 meV apart. The edge lies 0.043 Å⁻¹ from the zone-boundary point k = (0.5, 0, −0.5), where time reversal makes them meet, and 5.3 meV higher than the band there. Near that point they part by 2αk, with a linear coefficient α of 0.28 eV Å roughly along [3 0 −1] and 0.06 across it. The spins keep mostly to one axis, along [0 0 1]. Their component along it makes up 93% of their squared length, with each direction of k weighted by its splitting squared. Rashba's pattern makes up 22% of the spins' squared length, with the same weights.", "Spins at the conduction edge: the band's two branches lie within 1 meV of each other. Near Γ they part by 2αk, with a linear coefficient α of 0.10 eV Å roughly along [3 0 −1], under 0.05 along [2 0 3], and next to nothing at right angles to both. The spins turn the opposite way to k as k goes round the point, in Dresselhaus's pattern. Their component along any one axis makes up at most 85% of their squared length, with each direction of k weighted by its splitting squared. Rashba's pattern makes up 9% of the spins' squared length, with the same weights."]}, "run_times": {"this_property": ["r²SCAN single point (20 atoms, 24 k-points): 23 s on 4 vCPUs (AMD EPYC).", "r²SCAN single point (20 atoms, 72 k-points): 25 s on 16 vCPUs (AMD EPYC).", "r²SCAN single point with band energies, 2 runs (20 atoms, 24 k-points): 24 s (bands at 36 k-points) and 30 s (bands at 54 k-points) on 16 vCPUs (AMD EPYC).", "r²SCAN+SOC single point with band energies (20 atoms, 24 k-points, with a search for the band edges over many further k-points): 3.5 min on 16 vCPUs (AMD EPYC).", "Together these used 78 vCPU-minutes."]}}